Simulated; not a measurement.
{"material": "amorphous SiO₂/largely crystalline HfO₂ with an oxide layer of 50% Ta and 50% Zr, at 10.9×10¹⁴ cations/cm²", "family": "thinner and thicker dipole layers between amorphous silica and largely crystalline hafnia", "design": {"dopant": "Ta", "codopant": "Zr", "share": 50, "cations": 12}, "added_cations_1e14_per_cm2": {"Ta": 5.44, "Zr": 5.44}, "method": "Learned potentials made this structure. NEP89 quenched the two films, and PET-MAD relaxed them, and then, with every mass set to 25 u, melted the middle of the stack at 5000 K, held it at 3200 K for 4.5 ps, cooled it to 1400 K in 9 ps and then to 100 K, and relaxed it. r²SCAN at 500 eV (PAW, Γ point, dipole correction) then relaxed it for up to 12 steps, towards 0.12 eV/Å. Atoms tagged 0 stayed where the potentials put them, and those tagged 2 moved as one body. The undoped stacks' and crystalline oxides' values were calculated beforehand in the DFT code, with the same PAW files. A threshold shift is the vacuum step of a blank, which is the same stack with a layer of HfO₂, less this stack's. The blank's layer has as many cations as this one. What HSE06 adds to the blank is taken from a blank with eight. No cell was tested for whether bonds still join the silica to the hafnia.", "check_against_measurements": "At this dose the method failed its check. With La, Al and Y, mean shifts from the blank were 0.37 V off, where predicting no shift gives 0.29, though the three came out in the measured order. From the stack with no layer, which wasn't the check's zero, they were 0.20 V off. The measured values were interpolated or scaled from other doses, and the other elements and quantities are unchecked at this one. Measured with Ta alone, in other stacks: about +0.1 V from a cap of unknown dose (Sato et al., VLSI Symposium 2008). No measured shift was compared for Zr.", "limits": "There is no silicon channel, gate metal or fixed charge, and the layer was put at the interface by hand. The potentials have no explicit long-range electrostatics. PET-MAD's energies favour large dipoles more than r²SCAN's do, so it probably exaggerates differences between layers. The slab's free faces can set its gap. The melt's height is fixed by an assumed volume for each oxide, which the added thickness mostly repeats.", "note": "This is one small glass. Its step scatters from glass to glass by 0.6 to 1.2 V, depending on the layer, so only the mean of many is a prediction. A state's shares are as the DFT code divides it among the atoms, and another division would give other shares.", "zero_of_the_shifts": "The blank only adds HfO₂ to HfO₂, which should shift nothing, yet its vacuum step lies 0.41 ± 0.05 V from that of the stack with no layer, for an unknown cause. So the zero of these shifts is unsure by about that much, and those from the blank were mostly more negative than the measured ones. This layer's mean shift is negative from the blank and positive from the stack with no layer, so the calculation doesn't show which way it moves a threshold.", "threshold_shift_of_all_cells_V": {"mean": -0.177, "standard_error": 0.065, "cells": 128, "mean_from_the_stack_with_no_layer": 0.232}, "r2SCAN": {"vacuum_step_hafnia_less_silica_eV": -1.6, "slab_gap_eV": 3.143, "highest_filled_state_shares": {"O": 0.95, "Si": 0.0, "Hf": 0.05, "Ta": 0.0, "Zr": 0.0}, "lowest_empty_state_shares": {"O": 0.35, "Si": 0.0, "Hf": 0.07, "Ta": 0.54, "Zr": 0.05}, "threshold_shift_V": -0.383, "largest_force_left_eV_per_angstrom": 0.075, "dopants": {"Ta": {"effective_coordination_number": 5.22, "oxygen_bond_angstrom": 1.956, "share_of_its_oxygens_on_Si": 0.17, "share_of_its_oxygens_on_Hf": 0.6}, "Zr": {"effective_coordination_number": 5.28, "oxygen_bond_angstrom": 2.088, "share_of_its_oxygens_on_Si": 0.36, "share_of_its_oxygens_on_Hf": 0.36}}, "Si_O_Si_bridges": 41, "oxygens_on_one_Si": 14, "O_O_bonds": 0}, "structure_from_the_learned_potentials": {"cell_angstrom": [10.5, 10.5, 31.0], "elements": "O Si O O O O O O O O O O O Si Si Si O O Si Si O O O O Si Si O Si Si O Si O Si O O O O Si O Si Si O O O Si O O O O O Si O O O O O O O Si O Si O Si O O Si Si Si Si O O O Hf O O Hf Hf O O O O O O O O O O O O Hf O O O Hf O Hf O O O O O O Hf O Hf O O Hf Hf Hf O O Hf O O O Hf Hf O O O O Hf O Hf Hf O Hf O Hf O Hf O O Hf Hf O O O Hf O O O Hf O O O O Ta O O O O O Ta Zr O O Ta O O Zr Zr O O Zr O Ta O Zr Ta Zr O O O O O O Ta O O O O", "tags": "011001110001000011001101111100011001001110000010100101100001111000110011111211222221112122211112112122211122112122221122112121221122211222111212111111111111111111111111111111111111111", "positions_angstrom": [[9.02, 7.674, 6.124], [9.811, 7.687, 11.31], [0.352, 7.417, 10.126], [6.569, 7.898, 8.734], [5.704, 0.952, 7.775], [2.738, 7.395, 11.121], [9.39, 6.343, 12.053], [2.8, 1.562, 9.823], [7.184, 9.766, 6.186], [5.627, 4.313, 5.558], [6.888, 3.154, 7.442], [1.333, 3.12, 11.138], [9.786, 10.264, 6.083], [10.114, 6.482, 6.462], [3.222, 9.884, 6.404], [6.782, 3.162, 5.814], [0.034, 8.758, 12.326], [2.232, 7.021, 13.891], [4.653, 4.762, 6.823], [9.652, 3.538, 6.098], [5.652, 6.126, 10.449], [9.93, 10.036, 19.738], [3.261, 10.345, 7.956], [5.661, 2.609, 9.837], [5.573, 5.565, 11.972], [1.865, 7.848, 9.812], [1.898, 9.482, 9.829], [0.1, 4.007, 16.186], [9.175, 4.836, 8.72], [6.327, 1.685, 5.324], [5.993, 0.391, 6.252], [6.683, 9.972, 10.296], [4.045, 9.983, 13.755], [0.166, 2.249, 5.957], [3.303, 5.57, 6.399], [9.739, 3.746, 12.611], [5.41, 5.811, 7.789], [2.508, 6.942, 6.816], [4.559, 10.036, 12.193], [5.468, 2.595, 11.447], [7.636, 8.916, 9.444], [2.224, 7.022, 8.408], [3.272, 8.268, 6.324], [9.987, 6.098, 8.054], [8.67, 9.215, 6.614], [1.891, 0.118, 5.783], [8.479, 8.274, 10.64], [4.352, 3.371, 7.66], [6.369, 1.379, 12.052], [10.084, 5.055, 5.652], [0.534, 0.724, 6.486], [9.938, 4.488, 10.098], [1.067, 7.062, 6.104], [3.902, 2.49, 11.901], [6.663, 6.296, 12.959], [8.748, 9.251, 8.236], [8.274, 3.358, 5.242], [9.363, 3.619, 7.682], [5.638, 2.512, 8.249], [6.018, 4.006, 11.978], [6.179, 10.249, 11.839], [4.057, 5.709, 12.532], [0.282, 4.29, 11.474], [4.597, 10.316, 5.684], [0.81, 0.624, 8.116], [6.348, 6.304, 8.989], [2.462, 2.035, 11.328], [2.572, 6.39, 12.408], [2.168, 0.381, 9.005], [7.698, 5.417, 8.984], [0.132, 9.339, 15.082], [1.35, 5.399, 12.032], [9.069, 9.965, 21.705], [9.567, 2.108, 19.327], [7.361, 8.937, 22.11], [1.995, 0.852, 25.325], [1.942, 8.21, 21.265], [5.08, 0.378, 20.738], [3.744, 7.251, 25.756], [3.744, 10.058, 25.697], [7.243, 10.06, 25.705], [7.246, 2.001, 25.756], [3.745, 4.808, 25.702], [4.5, 8.455, 19.503], [7.921, 0.951, 20.829], [8.607, 7.142, 14.699], [8.985, 4.855, 23.749], [3.771, 8.526, 22.071], [8.994, 7.576, 23.941], [8.994, 0.854, 25.327], [5.493, 10.103, 23.744], [3.719, 5.017, 17.706], [1.506, 4.785, 19.341], [5.536, 9.072, 21.253], [3.78, 3.623, 22.035], [1.995, 6.103, 25.329], [7.368, 4.573, 17.229], [0.24, 8.869, 22.06], [8.984, 10.104, 23.743], [3.763, 1.862, 18.552], [7.243, 4.81, 25.71], [5.494, 4.854, 23.748], [5.496, 0.853, 25.329], [2.102, 2.498, 20.386], [1.874, 4.542, 21.474], [10.069, 4.68, 17.619], [3.744, 1.999, 25.755], [0.246, 3.439, 24.229], [0.434, 0.617, 16.425], [4.237, 2.122, 20.488], [1.992, 4.85, 23.747], [0.114, 3.731, 21.973], [3.747, 8.688, 24.226], [1.996, 2.324, 23.938], [5.495, 7.576, 23.944], [1.992, 10.099, 23.742], [8.89, 2.858, 21.281], [5.595, 4.833, 21.559], [0.242, 10.058, 25.695], [0.246, 7.251, 25.755], [6.866, 9.286, 12.95], [10.377, 1.192, 21.649], [0.245, 8.688, 24.225], [3.893, 5.808, 20.483], [7.245, 3.444, 24.232], [8.159, 0.23, 18.869], [7.246, 7.252, 25.758], [3.746, 3.44, 24.229], [7.199, 3.592, 22.111], [2.392, 3.329, 18.207], [0.246, 1.999, 25.754], [8.993, 6.105, 25.332], [5.497, 2.326, 23.943], [1.984, 7.477, 19.291], [3.638, 9.87, 18.147], [5.496, 6.104, 25.333], [8.995, 2.328, 23.941], [0.244, 4.809, 25.7], [5.651, 6.166, 15.472], [5.881, 1.318, 16.005], [5.484, 3.526, 20.053], [1.995, 7.573, 23.94], [1.133, 1.593, 18.124], [7.244, 8.693, 24.229], [2.422, 9.793, 14.007], [1.639, 3.593, 16.392], [10.218, 4.884, 14.951], [0.634, 7.427, 16.718], [5.548, 4.971, 16.802], [7.236, 9.019, 19.49], [9.34, 10.149, 17.209], [3.48, 7.938, 17.182], [4.633, 0.731, 14.602], [2.192, 10.167, 19.97], [9.138, 8.291, 16.112], [0.265, 6.47, 18.575], [2.162, 10.097, 16.753], [5.241, 3.214, 16.219], [3.858, 6.709, 18.833], [9.41, 0.708, 12.688], [9.478, 6.853, 20.001], [6.469, 7.897, 14.35], [2.185, 8.214, 15.483], [7.359, 1.841, 17.881], [7.587, 1.109, 15.085], [8.686, 5.325, 13.62], [9.638, 2.636, 16.391], [0.496, 10.379, 13.174], [0.383, 1.378, 14.6], [7.583, 7.025, 19.412], [8.522, 3.386, 18.108], [8.88, 2.164, 14.059], [1.742, 0.814, 12.113], [1.421, 6.399, 21.6], [5.774, 6.347, 18.341], [7.709, 3.738, 14.239], [8.326, 4.221, 19.779], [4.546, 8.599, 14.502], [0.815, 0.981, 19.988], [5.283, 10.455, 17.357], [8.779, 7.205, 17.625], [7.371, 8.887, 15.926], [6.437, 6.583, 21.015]]}, "structure_after_r2SCAN": {"cell_angstrom": [10.5, 10.5, 31.0], "elements": "O Si O O O O O O O O O O O Si Si Si O O Si Si O O O O Si Si O Si Si O Si O Si O O O O Si O Si Si O O O Si O O O O O Si O O O O O O O Si O Si O Si O O Si Si Si Si O O O Hf O O Hf Hf O O O O O O O O O O O O Hf O O O Hf O Hf O O O O O O Hf O Hf O O Hf Hf Hf O O Hf O O O Hf Hf O O O O Hf O Hf Hf O Hf O Hf O Hf O O Hf Hf O O O Hf O O O Hf O O O O Ta O O O O O Ta Zr O O Ta O O Zr Zr O O Zr O Ta O Zr Ta Zr O O O O O O Ta O O O O", "tags": "011001110001000011001101111100011001001110000010100101100001111000110011111211222221112122211112112122211122112122221122112121221122211222111212111111111111111111111111111111111111111", "positions_angstrom": [[9.02, 7.674, 6.124], [9.816, 7.728, 11.249], [0.36, 7.454, 10.075], [6.569, 7.898, 8.734], [5.704, 0.952, 7.775], [2.77, 7.417, 11.085], [9.417, 6.353, 11.949], [2.818, 1.606, 9.752], [7.184, 9.766, 6.186], [5.627, 4.313, 5.558], [6.888, 3.154, 7.442], [1.403, 3.219, 11.096], [9.786, 10.264, 6.083], [10.114, 6.482, 6.462], [3.222, 9.884, 6.404], [6.782, 3.162, 5.814], [0.042, 8.786, 12.268], [2.29, 7.1, 13.842], [4.653, 4.762, 6.823], [9.652, 3.538, 6.098], [5.639, 6.137, 10.436], [9.999, 10.229, 19.545], [3.261, 10.345, 7.956], [5.689, 2.656, 9.83], [5.59, 5.61, 11.963], [1.882, 7.868, 9.79], [1.914, 9.5, 9.843], [0.168, 4.176, 16.023], [9.175, 4.836, 8.72], [6.327, 1.685, 5.324], [5.993, 0.391, 6.252], [6.702, 10.035, 10.23], [4.07, 10.104, 13.655], [0.166, 2.249, 5.957], [3.303, 5.57, 6.399], [9.782, 3.798, 12.589], [5.41, 5.811, 7.789], [2.508, 6.942, 6.816], [4.584, 10.123, 12.095], [5.494, 2.652, 11.43], [7.63, 8.932, 9.418], [2.224, 7.022, 8.408], [3.272, 8.268, 6.324], [9.987, 6.098, 8.054], [8.67, 9.215, 6.614], [1.891, 0.118, 5.783], [8.461, 8.308, 10.632], [4.352, 3.371, 7.66], [6.416, 1.445, 12.017], [10.084, 5.055, 5.652], [0.534, 0.724, 6.486], [9.949, 4.49, 10.087], [1.067, 7.062, 6.104], [3.927, 2.524, 11.863], [6.687, 6.382, 12.903], [8.748, 9.251, 8.236], [8.274, 3.358, 5.242], [9.363, 3.619, 7.682], [5.638, 2.512, 8.249], [6.04, 4.052, 11.99], [6.204, 10.327, 11.76], [4.077, 5.736, 12.525], [0.317, 4.351, 11.448], [4.597, 10.316, 5.684], [0.81, 0.624, 8.116], [6.348, 6.304, 8.989], [2.495, 2.1, 11.249], [2.605, 6.433, 12.378], [2.168, 0.381, 9.005], [7.698, 5.417, 8.984], [0.174, 9.458, 14.948], [1.363, 5.463, 12.032], [9.147, 10.132, 21.503], [9.64, 2.296, 19.149], [7.445, 9.112, 21.918], [2.081, 1.044, 25.119], [2.013, 8.368, 21.104], [5.132, 0.536, 20.511], [3.83, 7.443, 25.551], [3.83, 10.25, 25.492], [7.329, 10.252, 25.5], [7.332, 2.193, 25.55], [3.831, 5.001, 25.497], [4.585, 8.619, 19.34], [7.995, 1.14, 20.647], [8.647, 7.291, 14.567], [9.071, 5.047, 23.543], [3.847, 8.711, 21.884], [9.079, 7.768, 23.736], [9.08, 1.046, 25.122], [5.579, 10.295, 23.538], [3.778, 5.182, 17.571], [1.583, 4.955, 19.154], [5.612, 9.244, 21.08], [3.874, 3.788, 21.844], [2.081, 6.295, 25.124], [7.418, 4.734, 17.073], [0.32, 9.062, 21.868], [9.07, 10.296, 23.538], [3.813, 1.991, 18.362], [7.328, 5.003, 25.505], [5.58, 5.047, 23.543], [5.582, 1.046, 25.123], [2.184, 2.686, 20.186], [1.96, 4.738, 21.29], [10.152, 4.828, 17.47], [3.83, 2.191, 25.55], [0.331, 3.632, 24.024], [0.522, 0.744, 16.277], [4.304, 2.29, 20.29], [2.078, 5.043, 23.541], [0.203, 3.907, 21.774], [3.832, 8.881, 24.021], [2.081, 2.516, 23.732], [5.581, 7.768, 23.738], [2.078, 10.292, 23.536], [8.966, 3.049, 21.09], [5.662, 5.0, 21.36], [0.328, 10.25, 25.489], [0.331, 7.443, 25.55], [6.891, 9.381, 12.878], [10.453, 1.374, 21.463], [0.331, 8.88, 24.02], [3.919, 5.992, 20.359], [7.331, 3.636, 24.027], [8.215, 0.412, 18.684], [7.332, 7.444, 25.552], [3.831, 3.632, 24.023], [7.264, 3.772, 21.905], [2.463, 3.498, 18.014], [0.332, 2.192, 25.549], [9.079, 6.297, 25.127], [5.583, 2.518, 23.738], [2.052, 7.656, 19.136], [3.719, 10.046, 18.02], [5.582, 6.296, 25.128], [9.081, 2.52, 23.736], [0.329, 5.001, 25.495], [5.661, 6.311, 15.342], [5.91, 1.472, 15.861], [5.522, 3.714, 19.824], [2.08, 7.766, 23.734], [1.185, 1.775, 17.936], [7.33, 8.885, 24.024], [2.452, 9.891, 13.888], [1.71, 3.761, 16.205], [10.276, 5.119, 14.842], [0.698, 7.595, 16.61], [5.593, 5.111, 16.665], [7.311, 9.206, 19.325], [9.413, 10.298, 17.05], [3.549, 8.081, 17.058], [4.637, 0.876, 14.479], [2.251, 10.34, 19.809], [9.192, 8.427, 15.982], [0.332, 6.636, 18.445], [2.245, 10.243, 16.613], [5.254, 3.362, 16.083], [3.929, 6.881, 18.687], [9.42, 0.768, 12.572], [9.546, 7.086, 19.854], [6.502, 8.022, 14.279], [2.266, 8.343, 15.38], [7.435, 2.013, 17.686], [7.601, 1.2, 14.942], [8.7, 5.437, 13.553], [9.699, 2.809, 16.196], [0.503, 10.443, 13.054], [0.421, 1.468, 14.452], [7.656, 7.206, 19.256], [8.601, 3.561, 17.926], [8.911, 2.25, 13.935], [1.743, 0.877, 11.992], [1.423, 6.57, 21.403], [5.831, 6.499, 18.196], [7.759, 3.84, 14.192], [8.405, 4.417, 19.597], [4.576, 8.743, 14.434], [0.885, 1.163, 19.809], [5.366, 10.605, 17.219], [8.844, 7.313, 17.474], [7.412, 9.01, 15.836], [6.481, 6.77, 20.836]]}, "run_times": ["melt and quench of 2 cells with the learned potential PET-MAD, 64 runs (183 atoms): 2,191 to 5,471 s each on 4 vCPUs (AMD EPYC, Intel Xeon).", "r²SCAN relaxation, 128 runs (183 atoms): 156 to 1,100 s each on 16 vCPUs (AMD EPYC, Intel Xeon).", "HSE06 single point, 4 runs (183 atoms): 549 to 808 s each on 16 vCPUs (AMD EPYC)."]}